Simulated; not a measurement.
{"formula": "BiAlO3", "space_group": "Pnma", "property": "Bader charges", "method": {"name": "r²SCAN, with Bader's analysis of the density", "program": "our DFT code", "known_error": "In our tests on over 100 crystals, our DFT code's and VASP's mean charges of an element differed by 0.01 e in the median, and by about 0.3 e at most, in perchlorates, where our DFT code's match a calculation with all the electrons."}, "notes": ["A Bader charge is not an oxidation state: in a salt it's usually smaller, and in an alloy it also counts how the atoms share the space.", "Our own script averages the atoms' charges, and gives any maximum of the density on a bond between two like atoms of a non-metal or metalloid to those atoms.", "The values leave out spin–orbit coupling.", "The remaining notes are on the crystal's structure and ground state.", "With spin–orbit coupling a gap in r²SCAN is usually too narrow, so it needn't be nearer the real one than the gap without."], "caution": "The crystal's structure or ground state is in some doubt; see the notes after the results.", "values": {"mean_charges_e": {"Bi": 1.98, "Al": 2.59, "O": -1.53}, "mean_basin_volumes_Å3": {"Bi": 15.6, "Al": 3.2, "O": 11.8}}, "structure": {"cell": {"a": 5.383, "b": 7.549, "c": 5.328}, "sites": [["Bi", "4c", 0.0397, 0.25, 0.494], ["Al", "4a", 0, 0, 0], ["O", "4c", 0.4845, 0.25, 0.563], ["O", "8d", 0.2192, 0.5329, 0.7188]], "relaxed_in": "r²SCAN", "starting_structure": "a calculated one from the Alexandria database"}, "ground_state": {"method": "r²SCAN", "program": "our DFT code", "energy_above_hull_meV_per_atom": 73, "magnetic_order": "none"}, "notes_on_the_results": {"notes": ["The remaining notes are on the crystal's structure and ground state.", "Another structure of this formula, one built by analogy with a form of BiGaO₃, in space group Pcca, lies 27 meV per atom below the crystal.", "Another structure of this formula, a measured one (COD 4002369) in space group R3c, lies 20 meV per atom below the crystal.", "Without spin–orbit coupling, a wide gap in r²SCAN of an oxide of Bi is typically within about 10% of the measured edge of absorption."]}, "run_times": {"this_property": ["Our DFT code, r²SCAN single point with Bader charges (20 atoms, 200 k-points): 28 s on 4 vCPUs (AMD EPYC)."]}}